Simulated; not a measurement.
{"material": "amorphous Ti₇₃Pb₂₇ oxide", "nominal_atomic_percent": {"O": 63.37, "Pb": 9.89, "Ti": 26.74}, "how_its_cells_were_made": "The learned potential PET-MAD-S 1.6 cooled 6 melts of about 101 atoms (starting temperature 3100 to 3800 K) at 69 to 83 K/ps, with its pressure corrected to DFT's, to 45% of their starting temperature, and then to 300 K in a few ps. VASP, in r²SCAN+rVV10 without spin, then relaxed each glass's atoms and volume at 0 K. Springs kept the hot anions from pairing. So fast a quench leaves more disorder than a real glass has, and the composition may really crystallise or unmix.", "cell": "Number 1 of 6. One cell's values scatter about the glass's.", "atoms_in_the_cell": {"O": 64, "Pb": 10, "Ti": 27}, "structure": {"method": "A learned potential's quench, last relaxed in r²SCAN+rVV10 by our DFT code.", "cubic_cell_side_angstrom": 11.052, "positions_angstrom": {"O": [[7.41, 3.2, 9.41], [0.18, 2.78, 3.17], [4.01, 7.34, 7.58], [7.39, 0.62, 10.09], [4.34, 10.89, 2.44], [1.42, 6.52, 6.61], [1.4, 9.33, 6.09], [8.09, 6.94, 4.11], [3.67, 7.2, 2.32], [0.33, 0.62, 7.23], [6.22, 4.22, 3.95], [5.8, 5.06, 0.13], [5.76, 6.23, 5.79], [8.75, 1.41, 7.57], [5.99, 6.16, 2.3], [3.11, 4.46, 7.71], [4.98, 2.89, 5.99], [1.09, 3.62, 0.04], [5.76, 5.06, 8.52], [2.16, 7.7, 9.26], [8.84, 1.44, 2.37], [6.61, 8.62, 0.8], [5.78, 2.58, 0.44], [6.53, 0.31, 7.2], [9.25, 0.36, 4.58], [2.45, 9.13, 3.63], [9.28, 2.21, 11.01], [8.91, 4.07, 3.7], [8.29, 9.22, 9.57], [7.75, 3.72, 1.44], [2.59, 5.84, 0.42], [5.51, 2.25, 2.8], [9.12, 10.28, 0.86], [6.34, 0.31, 4.63], [9.66, 6.88, 7.5], [10.61, 9.17, 8.39], [10.94, 2.56, 9.19], [10.65, 5.19, 5.47], [3.57, 3.74, 10.19], [1.59, 5.21, 3.82], [8.5, 6.9, 1.48], [3.03, 9.19, 0.56], [10.46, 2.57, 5.48], [2.49, 2.07, 8.55], [5.2, 2.09, 8.77], [5.44, 8.79, 3.3], [7.05, 7.76, 7.75], [0.96, 5.45, 8.96], [4.65, 7.38, 10.45], [6.66, 0.26, 1.38], [9.45, 5.1, 10.46], [3.63, 0.71, 6.92], [11.0, 10.23, 2.95], [2.38, 2.85, 5.24], [3.99, 0.7, 10.74], [4.65, 9.95, 8.88], [2.89, 2.22, 1.61], [9.5, 4.09, 7.8], [8.58, 9.73, 6.53], [4.11, 4.53, 1.96], [7.87, 9.48, 3.11], [7.76, 2.32, 5.22], [0.84, 3.64, 7.2], [2.18, 10.39, 9.08]], "Pb": [[0.72, 6.89, 10.73], [10.02, 0.01, 9.84], [4.16, 5.67, 4.17], [0.69, 7.35, 4.6], [0.6, 1.68, 1.26], [9.75, 5.09, 1.86], [1.49, 10.98, 4.51], [7.94, 5.19, 5.49], [7.45, 6.7, 10.49], [4.92, 9.9, 6.5]], "Ti": [[7.69, 1.95, 0.81], [2.77, 3.96, 0.72], [2.55, 6.25, 7.93], [9.35, 2.39, 3.98], [9.27, 3.6, 9.62], [10.77, 5.43, 7.26], [3.34, 2.64, 6.76], [0.87, 3.83, 4.67], [4.4, 6.32, 0.89], [5.68, 6.59, 7.48], [6.04, 2.45, 4.59], [8.77, 8.5, 7.86], [3.64, 0.55, 8.95], [10.56, 2.28, 7.28], [0.97, 10.01, 7.67], [6.95, 1.48, 8.57], [1.58, 3.55, 9.08], [7.48, 9.96, 0.09], [6.01, 4.09, 2.02], [5.5, 3.78, 9.76], [4.49, 1.33, 1.3], [9.32, 10.62, 2.79], [3.66, 9.04, 2.38], [3.53, 8.78, 9.93], [7.27, 7.54, 2.72], [8.08, 0.37, 6.03], [6.18, 10.43, 3.06]]}}, "density": {"method": "The volume that VASP's r²SCAN+rVV10 gave after the learned potential's quench.", "known_error": "It was 4% from the measured density (root mean square) in 45 oxide glasses and dense films.", "g_per_cm3": 5.4}, "thermal_conductivity": {"method": "Calculated by the harmonic theory of Allen and Feldman, in r²SCAN+rVV10 without spin, by our plane-wave PAW DFT code. That relaxed the cell's atoms again at its volume, to 0.003 eV/Å, and found its force constants by perturbation theory, at 500 eV and Γ. They were interpolated to 4×4×4 wavevectors, with the long-ranged forces of the Born charges. A mode's diffusivity sums its couplings to the others by the heat flux, and we gave that sum's delta function a Gaussian's standard deviation of 1.1 meV, which is four spacings of the lower half of the modes. The modes have Bose–Einstein statistics, and the structure is frozen at every temperature. Anharmonicity, the long free paths of sound waves, any electrons' heat and a film's interfaces are left out.", "known_error": "It usually reads low, and it failed its check on films. For about 55 bulk oxide glasses at room temperature, it gave a median 0.8 of the measured value, and 0.65 to 1.1 for eight in ten. About a quarter of those were measured as diffusivities, which we multiplied by our own heat capacities. For 19 oxide and nitride films the median was 0.8 too, but that range was 0.5 to 1.6, and it predicted the changes between one laboratory's films no better than assuming none. In–Zn and In–Ga–Zn oxides read 0.45 to 0.75, and no oxide of Hf or Zr could be checked. Other temperatures are nearly unchecked, and the cold values can be much lower still, as Si₃N₄'s was at 100 K.", "cautions": ["Some of these results are doubtful; see the notes after them."], "at_300_k_w_per_m_k": 0.854, "along_x_y_and_z_at_300_k_w_per_m_k": [0.785, 0.92, 0.856], "by_temperature_w_per_m_k": {"100 K": 0.396, "150 K": 0.57, "200 K": 0.697, "250 K": 0.788, "300 K": 0.854, "400 K": 0.936, "500 K": 0.983, "600 K": 1.01}, "notes_on_the_results": {"cautions": ["In this cell, some interpolated modes away from Γ are imaginary, and are left out."]}}, "dielectric_response": {"method": "Perturbation theory in r²SCAN+rVV10 by our DFT code, on a shifted 2×2×2 mesh, with the ions' part from the harmonic modes at Γ. One soft mode can dominate that part in a cell.", "known_error": "These weren't themselves checked against measurements. In 356 oxide cells both constants were a median 2% above those of a method in VASP, whose static constant erred by about 25% against measured oxides. That one was 1.6 to 1.8 times too high for five of nine films with much La or Zr, and only 0.4 to 0.6 of the four highest measured constants, those of Nb₂O₅, SrTa₂O₆, LaLuO₃ and a bismuth borate.", "electronic_dielectric_constant": 5.29, "static_dielectric_constant": 32.3, "mean_born_charges_e": {"O": -2.65, "Pb": 3.31, "Ti": 5.06}}, "run_times": ["r²SCAN+rVV10 relaxation, perturbation theory with a field and Allen–Feldman sums in our DFT code (101 atoms): 709 s on 16 vCPUs (AMD EPYC)."]}